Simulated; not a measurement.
{"formula": "HgSO4", "space_group": "Pmn2_1", "property": "relaxed structure and ground state", "method": {"name": "PBE", "program": "dft", "in_general": "The crystal is relaxed with density functional theory in a plane-wave PAW code, using PBE, a GGA functional, with spin. DFT starts from a learned potential's guess (PET-MAD or PET-OMat) where that lies near the starting structure, and from the starting structure too where the guess goes far. A few collinear magnetic orders are tried wherever a moment survives, and the relaxation keeps the starting symmetry unless such an order lowers it. All this is at 0 K, for perfectly ordered crystals, without zero-point energy, spin–orbit coupling, a Hubbard U or long-range dispersion forces."}, "structure": {"cell": {"a": 6.541, "b": 5.052, "c": 5.078}, "sites": [["Hg", "2a", 0, 0.2014, 0], ["S", "2a", 0, 0.6844, 0.5079], ["O", "2a", 0, 0.4, 0.4341], ["O", "2a", 0, 0.709, 0.7983], ["O", "4b", 0.1795, 0.8301, 0.3843]], "relaxed_in": "PBE", "starting_structure": "a measured one from the Crystallography Open Database", "before_relaxation": {"space_group": "Pmn2_1", "cell": {"a": 6.572, "b": 4.778, "c": 4.812}, "sites": [["Hg", "2a", 0, 0.1724, 0], ["S", "2a", 0, 0.6745, 0.4944], ["O", "2a", 0, 0.3709, 0.432], ["O", "2a", 0, 0.7124, 0.7893], ["O", "4b", 0.1791, 0.8104, 0.3561]]}}, "values": {"volume_Å3_per_atom": 13.98, "density_g_per_cm3": 5.87, "formation_energy_eV_per_atom": -0.984, "band_gap_eV": 1.44, "least_direct_gap_eV": 1.7, "magnetic_order": "none"}, "measured": ["Measured at an unlisted temperature: a = 6.572 Å, b = 4.778 Å and c = 4.812 Å (Zeitschrift für Kristallographie 153, 121, 1980; COD 8103528). The relaxed volume is 11.1% larger. In the measured cell, the relaxed fractional coordinates put every atom within 0.16 Å of its measured place."], "notes_on_the_results": {"notes": ["Relaxed HgSO₄: space group Pmn2_1, 12 atoms in the primitive cell, 13.98 Å³ per atom, 5.87 g/cm³", "Neighbours: Hg has 5 O at 2.18 to 2.76 Å [2 more O at 2.95 Å]. S has 4 O (2 at 1.48 and 2 at 1.52 Å). O1 has 1 S at 1.48 Å and 1 Hg at 2.42 Å (S–O–Hg 129°). O2 has 1 S at 1.48 Å and 2 Hg at 2.69 and 2.76 Å. O3 has 1 S at 1.52 Å and 1 Hg at 2.18 Å (S–O–Hg 127°).", "The strongest bonds, judged by their lengths, form layers, and the shortest contact between those is Hg–O at 2.69 Å.", "Formation energy: −0.984 eV per atom, from bcc Hg (space group Im-3m; PBE puts this form 12 meV per atom lower than α-Hg), orthorhombic S₈ (space group Fddd) and O₂ molecules.", "Magnetism: no moments survive from a start with parallel spins.", "Band gap (PBE): 1.44 eV, indirect, from a point near k = (0.42, 0.5, 0) to Γ. The least direct gap is 1.70 eV, at Γ. Here k is in the reciprocal axes of the conventional cell."]}, "run_times": {"this_calculation": ["PBE single point (12 atoms, 72 k-points, spin-polarised): 11 s on 4 vCPUs (AMD EPYC).", "PBE relaxation, 2 runs (12 atoms, 72 k-points, 11 steps): 19 to 27 s each on 4 vCPUs (AMD EPYC).", "PBE relaxation (12 atoms, 216 k-points, 2 steps): 8 s on 16 vCPUs (AMD EPYC).", "PBE single point with band energies, 3 runs (12 atoms, 72 k-points): from 6 s (bands at 7 k-points) to 11 s (bands at 67 k-points) on 4 vCPUs (AMD EPYC), summing to 26 s.", "Together these used 7.7 vCPU-minutes."]}}